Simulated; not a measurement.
{"formula": "Li3Sr2TaN4", "space_group": "Pnnm", "property": "phonon spectrum", "method": {"name": "harmonic phonons by finite displacements in r²SCAN", "program": "The DFT code for the forces and phonopy 4.13 for the interpolation, with our own scripts for the force constants and sums", "known_error": "In our tests of r²SCAN on insulators without moments, the highest optical frequency at Γ, without any longitudinal shift, was typically 1.3% from the measured one (91 crystals) and the entropy at 298 K 1.2% (62), with nine in ten within about 6 and 4%, but one soft polar mode was 30% too low."}, "notes": ["The force constants are from frozen waves at 8 distinct wavevectors, on a superlattice that is at least 13 Å across.", "The LO–TO splitting is from Born charges and ε∞ found by perturbation theory with r²SCAN.", "The sums over the modes are given whether or not the crystal survives to each temperature, and leave out anharmonicity and thermal expansion.", "An instability between the calculated wavevectors could be missed, as could a weak one to a uniform strain.", "The Debye temperature is that of a Debye spectrum with the same mean frequency, and can lie far from the usual one, which rests on the sound waves.", "The dispersion's lines are in the reciprocal axes of the conventional cell, and run from Γ up to the wave that doubles the primitive cell. A point with * is interpolated, which is least sure for the lowest branches, and can make a real mode imaginary. At ζ = 0 the longitudinal modes have their shift for that direction. Only the lowest and the highest modes are listed, and … stands for the rest.", "Wavevectors q are in the reciprocal axes of the conventional cell.", "The values leave out spin–orbit coupling.", "The remaining notes are on the crystal's structure and ground state.", "The gap in r²SCAN is typically 20 to 30% too narrow, by our tests."], "values": {"has_imaginary_modes": false, "highest_frequency_cm-1": 826, "optical_frequencies_at_gamma_cm-1": [55, 62, 64, 68, 69, 83, 92, 93, 94, 96, 99, 102, 106, 111, 114, 120, 121, 121, 122, 122, 125, 127, 128, 132, 141, 142, 149, 156, 160, 176, 181, 187, 188, 192, 198, 203, 218, 225, 235, 243, 245, 258, 258, 268, 274, 279, 282, 282, 284, 300, 306, 311, 324, 330, 332, 333, 340, 344, 346, 347, 351, 357, 359, 363, 366, 368, 372, 390, 390, 393, 402, 411, 412, 415, 425, 427, 429, 430, 432, 442, 450, 453, 454, 455, 457, 458, 471, 474, 475, 494, 499, 500, 516, 517, 526, 530, 530, 533, 536, 537, 541, 610, 617, 625, 657, 658, 659, 673, 674, 683, 683, 690, 727, 807, 810, 820, 826], "frequencies_at_zone_boundary_cm-1": {"q = (0, 1/2, 0)": [43, 43, 55, 55, 69, 69, 73, 73, 78, 78, 95, 95, 105, 105, 109, 109, 110, 110, 116, 116, 121, 121, 126, 126, 128, 128, 137, 137, 151, 151, 160, 160, 186, 186, 190, 190, 199, 199, 207, 207, 221, 221, 254, 254, 256, 256, 269, 269, 274, 274, 282, 282, 306, 306, 326, 326, 333, 333, 338, 338, 344, 344, 346, 346, 358, 358, 369, 369, 378, 378, 383, 383, 398, 398, 402, 402, 422, 422, 426, 426, 439, 439, 451, 451, 455, 455, 462, 462, 463, 463, 468, 468, 497, 497, 520, 520, 524, 524, 533, 533, 535, 535, 538, 538, 616, 616, 639, 639, 658, 658, 673, 673, 684, 684, 747, 747, 814, 814, 818, 818], "q = (1/2, 1/2, 0)": [57, 57, 64, 64, 76, 76, 82, 82, 87, 87, 97, 97, 99, 99, 106, 106, 118, 118, 119, 119, 121, 121, 124, 124, 125, 125, 133, 133, 147, 147, 160, 160, 186, 186, 192, 192, 196, 196, 205, 205, 231, 231, 241, 241, 261, 261, 262, 262, 282, 282, 290, 290, 293, 293, 325, 325, 336, 336, 337, 337, 342, 342, 356, 356, 362, 362, 366, 366, 377, 377, 380, 380, 403, 403, 409, 409, 419, 419, 423, 423, 448, 448, 452, 452, 452, 452, 454, 454, 454, 454, 465, 465, 497, 497, 510, 510, 520, 520, 534, 534, 537, 537, 540, 540, 637, 637, 645, 645, 660, 660, 671, 671, 701, 701, 728, 728, 815, 815, 816, 816], "q = (1/2, 0, 0)": [57, 57, 60, 60, 61, 61, 82, 82, 84, 84, 95, 95, 100, 100, 101, 101, 113, 113, 115, 115, 116, 116, 128, 128, 129, 129, 134, 134, 154, 154, 160, 160, 176, 176, 184, 184, 193, 193, 220, 220, 233, 233, 237, 237, 258, 258, 268, 268, 285, 285, 291, 291, 298, 298, 327, 327, 332, 332, 334, 334, 345, 345, 346, 346, 363, 363, 378, 378, 381, 381, 382, 382, 399, 399, 406, 406, 422, 422, 427, 427, 437, 437, 447, 447, 454, 454, 454, 454, 462, 462, 466, 466, 496, 496, 505, 505, 520, 520, 533, 533, 538, 538, 540, 540, 628, 628, 660, 660, 662, 662, 672, 672, 702, 702, 724, 724, 808, 808, 824, 824], "q = (1/2, 1/2, 1/2)": [62, 62, 72, 72, 85, 85, 93, 93, 96, 96, 96, 96, 101, 101, 102, 102, 109, 109, 117, 117, 130, 130, 130, 130, 135, 135, 157, 157, 161, 161, 171, 171, 172, 172, 193, 193, 196, 196, 217, 217, 231, 231, 232, 232, 254, 254, 264, 264, 280, 280, 293, 293, 299, 299, 318, 318, 321, 321, 337, 337, 338, 338, 342, 342, 363, 363, 369, 369, 382, 382, 382, 382, 407, 407, 417, 417, 418, 418, 425, 425, 435, 435, 443, 443, 448, 448, 452, 452, 455, 455, 480, 480, 496, 496, 505, 505, 522, 522, 528, 528, 539, 539, 546, 546, 629, 629, 632, 632, 661, 661, 674, 674, 720, 720, 731, 731, 814, 814, 816, 816], "q = (0, 0, 1/2)": [63, 63, 68, 68, 76, 76, 88, 88, 89, 89, 95, 95, 107, 107, 112, 112, 114, 114, 119, 119, 120, 120, 127, 127, 138, 138, 145, 145, 156, 156, 167, 167, 170, 170, 184, 184, 199, 199, 226, 226, 227, 227, 252, 252, 256, 256, 260, 260, 278, 278, 296, 296, 300, 300, 319, 319, 322, 322, 337, 337, 339, 339, 344, 344, 356, 356, 359, 359, 378, 378, 388, 388, 408, 408, 411, 411, 412, 412, 433, 433, 438, 438, 444, 444, 445, 445, 455, 455, 464, 464, 486, 486, 499, 499, 505, 505, 527, 527, 530, 530, 536, 536, 536, 536, 620, 620, 625, 625, 668, 668, 680, 680, 693, 693, 748, 748, 815, 815, 817, 817], "q = (0, 1/2, 1/2)": [64, 64, 70, 70, 78, 78, 89, 89, 95, 95, 99, 99, 102, 102, 108, 108, 112, 112, 115, 115, 131, 131, 134, 134, 136, 136, 144, 144, 163, 163, 163, 163, 166, 166, 187, 187, 193, 193, 216, 216, 235, 235, 239, 239, 262, 262, 263, 263, 274, 274, 291, 291, 307, 307, 313, 313, 324, 324, 332, 332, 336, 336, 351, 351, 351, 351, 373, 373, 374, 374, 375, 375, 407, 407, 413, 413, 428, 428, 429, 429, 436, 436, 443, 443, 447, 447, 450, 450, 465, 465, 481, 481, 495, 495, 511, 511, 526, 526, 535, 535, 536, 536, 537, 537, 622, 622, 624, 624, 665, 665, 679, 679, 692, 692, 746, 746, 814, 814, 816, 816], "q = (1/2, 0, 1/2)": [66, 66, 66, 66, 80, 80, 80, 80, 89, 89, 99, 99, 100, 100, 104, 104, 122, 122, 125, 125, 127, 127, 128, 128, 135, 135, 141, 141, 162, 162, 171, 171, 175, 175, 188, 188, 202, 202, 227, 227, 230, 230, 236, 236, 249, 249, 261, 261, 279, 279, 292, 292, 313, 313, 315, 315, 324, 324, 340, 340, 342, 342, 349, 349, 352, 352, 366, 366, 384, 384, 389, 389, 393, 393, 407, 407, 422, 422, 424, 424, 440, 440, 441, 441, 450, 450, 451, 451, 459, 459, 475, 475, 499, 499, 503, 503, 523, 523, 529, 529, 538, 538, 542, 542, 619, 619, 646, 646, 665, 665, 672, 672, 718, 718, 733, 733, 814, 814, 817, 817]}, "dispersion_cm-1": {"(ζ, 0, 0)": {"ζ = 0": [0, 0, 0, 55, 62, 66, 68, 69, 83, 92, 93, 94, 96, 99, 102, 106, 111, "…", 737, 807, 810, 823, 826], "ζ = 1/4*": [31, 33, 55, 57, 62, 69, 70, 73, 82, 88, 92, 92, 99, 100, 101, "…", 734, 807, 809, 823, 825], "ζ = 1/2": [57, 57, 60, 60, 61, 61, 82, 82, 84, 84, 95, 95, 100, 100, 101, 101, 113, 113, 115, 115, 116, 116, 128, 128, 129, 129, 134, 134, 154, 154, "…", 672, 672, 702, 702, 724, 724, 808, 808, 824, 824]}, "(0, ζ, 0)": {"ζ = 0": [0, 0, 0, 55, 62, 64, 68, 69, 83, 92, 93, 94, 96, 99, 102, 106, 111, "…", 766, 807, 810, 820, 826], "ζ = 1/4*": [26, 30, 51, 52, 66, 67, 67, 68, 80, 85, 88, 98, 99, 99, 109, "…", 760, 810, 812, 818, 823], "ζ = 1/2": [43, 43, 55, 55, 69, 69, 73, 73, 78, 78, 95, 95, 105, 105, 109, 109, 110, 110, 116, 116, 121, 121, 126, 126, 127, 127, 137, 137, 151, 151, "…", 673, 673, 684, 684, 747, 747, 814, 814, 818, 818]}, "(0, 0, ζ)": {"ζ = 0": [0, 0, 0, 55, 62, 64, 68, 69, 92, 93, 94, 96, 99, 102, 106, 106, 111, "…", 761, 807, 810, 820, 826], "ζ = 1/4*": [33, 41, 58, 60, 71, 72, 77, 83, 90, 94, 95, 97, 102, 107, 107, "…", 758, 810, 811, 819, 823], "ζ = 1/2": [63, 63, 68, 68, 76, 76, 88, 88, 89, 89, 95, 95, 107, 107, 112, 112, 114, 114, 119, 119, 120, 120, 127, 127, 138, 138, 145, 145, 155, 155, "…", 680, 680, 693, 693, 748, 748, 815, 815, 817, 817]}}, "density_of_states": {"bin_width_cm-1": 50, "percent_of_modes": [1, 10, 13, 8, 5, 7, 9, 8, 10, 7, 8, 0, 3, 4, 2, 0, 3]}, "mean_frequency_cm-1": 346, "mean_frequency_by_element_cm-1": {"Li": 414, "Sr": 130, "Ta": 185, "N": 442}, "debye_temperature_of_the_mean_frequency_K": 663, "widest_gap_cm-1": 64, "branch_groups": [{"branches": 104, "range_cm-1": [0, 546], "kinetic_energy_percent": {"Li": 34, "N": 32, "Sr": 23, "Ta": 11}}, {"branches": 12, "range_cm-1": [610, 766], "kinetic_energy_percent": {"N": 89}}, {"branches": 4, "range_cm-1": [807, 826], "kinetic_energy_percent": {"N": 97}}], "zero_point_energy_meV_per_atom": 64.3, "vibrational_free_energy_meV_per_atom": {"50 K": 64, "100 K": 62, "200 K": 52, "298 K": 34, "600 K": -56, "1000 K": -232}, "vibrational_entropy_J_per_K_mol_atoms": {"50 K": 1.7, "100 K": 5.6, "200 K": 13.8, "298 K": 20.8, "600 K": 35.8, "1000 K": 48.0}, "isochoric_heat_capacity_J_per_K_mol_atoms": {"50 K": 3.5, "100 K": 8.3, "200 K": 15.5, "298 K": 19.3, "600 K": 23.2, "1000 K": 24.3}, "isochoric_specific_heat_at_298_K_J_per_g_K": 0.446, "mean_on_site_force_constant_N_per_m": {"Li": 75, "Sr": 109, "Ta": 645, "N": 195}, "rms_displacement_along_one_axis_at_298_K_Å": {"Li": 0.112, "Sr": 0.093, "Ta": 0.06, "N": 0.089}, "rms_displacement_along_one_axis_at_0_K_Å": {"Li": 0.082, "Sr": 0.042, "Ta": 0.028, "N": 0.06}, "rms_displacement_by_axis_at_298_K_Å": {"Li": {"a": 0.113, "b": 0.11, "c": 0.115}, "Sr": {"a": 0.085, "b": 0.09, "c": 0.102}, "Ta": {"a": 0.059, "b": 0.061, "c": 0.061}, "N": {"a": 0.082, "b": 0.092, "c": 0.092}}}, "structure": {"cell": {"a": 8.683, "b": 8.973, "c": 6.977}, "sites": [["Li", "4g", 0.2043, 0.422, 0], ["Li", "8h", 0.0205, 0.3661, 0.2388], ["Sr", "4e", 0, 0, 0.2607], ["Sr", "4g", 0.2403, 0.7525, 0], ["Ta", "4g", 0.2864, 0.1373, 0], ["N", "4g", 0.0754, 0.2217, 0], ["N", "4g", 0.4534, 0.2827, 0], ["N", "8h", 0.1975, 0.5193, 0.2653]], "relaxed_in": "r²SCAN", "starting_structure": "a calculated one from the Materials Project"}, "ground_state": {"method": "r²SCAN", "program": "dft", "energy_above_hull_meV_per_atom": 0, "magnetic_order": "none"}, "notes_on_the_results": {"notes": ["The optical frequencies at Γ are without the shift of the longitudinal modes, which takes none above the highest.", "The zone's boundary is listed only where a wave doubles the cell. The softest mode there has 54% of its kinetic energy on Sr, 31% on Ta and 11% on N, and moves the atoms mostly along c. Sr moves furthest."]}, "run_times": {"this_property": ["r²SCAN single point (40 atoms, 32 k-points): 74 s on 4 vCPUs (Intel Xeon).", "r²SCAN single point, 153 runs: from 9 s (40 atoms, 32 k-points) to 1.7 min (80 atoms, 16 k-points) on 16 vCPUs, summing to 1.9 h.", "r²SCAN DFPT permittivity and Born charges with their ground state (40 atoms, 36 k-points, further k-points of its own for the field's response): 61 s on 16 vCPUs (Intel Xeon).", "phonopy, phonon spectrum and thermal properties from given force constants (40 atoms): 8 s on 4 vCPUs (AMD EPYC).", "phonopy, phonon density of states from given force constants (40 atoms): 3 s on 4 vCPUs (AMD EPYC).", "phonopy, phonon dispersion from given force constants (40 atoms): 2 s on 4 vCPUs (AMD EPYC).", "Together these used 30 vCPU-hours."]}}